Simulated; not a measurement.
{"formula": "NaSm2CuS4", "space_group": "Cmcm", "property": "band gap", "method": {"name": "HSE06, without phonons or spin–orbit coupling", "program": "our DFT code", "known_error": "In our tests on 80 compounds of Cu or Ag, HSE06 missed the measured gap by 0.35 eV on average, and was usually too narrow."}, "notes": ["Real 4f levels can lie within the gap, and absorb light below it.", "Coordinates of k are in the reciprocal axes of the conventional cell.", "The remaining notes are on the crystal's structure and ground state.", "Sm is calculated as trivalent, with its 4f electrons held in the core, so their moment and levels are left out. Its PAW file is pslibrary's, regenerated with an added f projector that was set by agreement with VASP.", "Sm's empty 4f level may really lie below the conduction band, and narrow the gap."], "structure": {"cell": {"a": 3.971, "b": 13.261, "c": 13.83}, "sites": [["Na", "4c", 0, 0.1101, 0.25], ["Sm", "8f", 0, 0.3651, 0.0652], ["Cu", "4c", 0, 0.8414, 0.25], ["S", "4a", 0, 0, 0], ["S", "4c", 0, 0.4415, 0.25], ["S", "8f", 0, 0.2689, 0.6186]], "relaxed_in": "r²SCAN", "starting_structure": "a calculated one from the Alexandria database"}, "values": {"band_gap_eV": 1.8, "gap_type": "indirect", "valence_top_at": "Γ", "conduction_bottom_at": "zone-boundary point k = (0, 1, 0)", "least_direct_gap_eV": 1.91, "least_direct_gap_at": "zone-boundary point k = (0, 1, 0)"}, "ground_state": {"method": "r²SCAN", "program": "our DFT code", "energy_above_hull_meV_per_atom": 19, "band_gap_eV": 1.08, "magnetic_order_without_4f_moments": "none"}, "run_times": {"this_property": ["Our DFT code, HSE06 single point with band energies (16 atoms, 40 k-points, bands at 2 k-points): 3.7 min on 16 vCPUs (Intel Xeon)."]}}